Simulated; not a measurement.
{"formula": "Ti5TaOs4", "space_group": "P4/mmm", "property": "electric field gradients and quadrupole couplings", "method": {"name": "r²SCAN", "program": "dft", "known_error": "These runs use's own PAW data, which differ from the ground state's."}, "notes": ["The gradients are for atoms at rest. Vzz is the tensor's principal value of largest size. A coupling is the size of eQVzz/h, for the isotope's tabulated quadrupole moment Q (Stone, IAEA, INDC(NDS)-0833, 2021). A site's number counts its element's sites in the structure's order.", "Spin–orbit coupling is left out, which can move the gradients at and beside Ta and Os. In our tests it moved some heavy elements' by next to nothing, and Bi's in Bi₂Se₃ by over half."], "caution": "Some of these results are doubtful; see the notes after them.", "values": {"sites": {"Ti1": {"Vzz_1e21_V_per_m2": -0.07, "asymmetry": 0.0, "isotope": "49Ti", "quadrupole_coupling_size_MHz": 0.413, "highest_NQR_line_MHz": 0.088}, "Ti2": {"Vzz_1e21_V_per_m2": -0.09, "asymmetry": 0.0, "isotope": "49Ti", "quadrupole_coupling_size_MHz": 0.558, "highest_NQR_line_MHz": 0.12}, "Ti3": {"Vzz_1e21_V_per_m2": 0.61, "asymmetry": 0.0, "isotope": "49Ti", "quadrupole_coupling_size_MHz": 3.63, "highest_NQR_line_MHz": 0.778}, "Ta": {"Vzz_1e21_V_per_m2": 6.61, "asymmetry": 0.0, "isotope": "181Ta", "quadrupole_coupling_size_MHz": 507, "highest_NQR_line_MHz": 109}, "Os1": {"Vzz_1e21_V_per_m2": 0.66, "asymmetry": 0.0, "Vzz_axis": "along c", "isotope": "189Os", "quadrupole_coupling_size_MHz": 13.8, "highest_NQR_line_MHz": 6.89}, "Os2": {"Vzz_1e21_V_per_m2": -1.84, "asymmetry": 0.0, "Vzz_axis": "along c", "isotope": "189Os", "quadrupole_coupling_size_MHz": 38.2, "highest_NQR_line_MHz": 19.1}}}, "structure": {"cell": {"a": 3.081, "c": 15.963}, "sites": [["Ti", "1a", 0, 0, 0], ["Ti", "2g", 0, 0, 0.1931], ["Ti", "2g", 0, 0, 0.385], ["Ta", "1d", 0.5, 0.5, 0.5], ["Os", "2h", 0.5, 0.5, 0.0966], ["Os", "2h", 0.5, 0.5, 0.2902]], "relaxed_in": "r²SCAN", "starting_structure": "a calculated one from the Alexandria database"}, "ground_state": {"method": "r²SCAN", "program": "dft", "energy_above_hull_meV_per_atom": 16, "magnetic_order": "none"}, "notes_on_the_results": {"notes": ["By Löwdin's projections in the DFT code, Os1's d orbitals hold 7.09 electrons, and dxy + dx²−y² − (dxz + dyz)/2 − dz² is −0.01, with z along the axis of Vzz; Os2's d orbitals hold 7.09 electrons, and dxy + dx²−y² − (dxz + dyz)/2 − dz² is −0.02, with z along the axis of Vzz. These counts move charge from anions to cations, so they compare only between sites with like neighbours, and to about 0.03 electron. A positive imbalance makes Vzz more positive, but uneven p orbitals, which aren't counted, often outweigh it.", "At Ti1, Ti2, Ti3 and Ta, a coarser mesh of k-points may change the gradient by up to a quarter, or by 0.04 × 10²¹ V/m² where it is small.", "We haven't compared a gradient at Os1 and Os2 with measurement, so the known error doesn't cover it."]}, "run_times": {"this_property": ["r²SCAN single point with electric field gradients (10 atoms, 2,646 k-points): 40 s on 4 vCPUs (AMD EPYC).", "r²SCAN single point with electric field gradients on a coarser k-mesh as a check (10 atoms, 1,350 k-points): 90 s on 4 vCPUs (Intel Xeon).", "r²SCAN single point (10 atoms, 576 k-points): 44 s on 4 vCPUs (Intel Xeon).", "Together these used 12 vCPU-minutes."]}}